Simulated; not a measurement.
{"material": "amorphous Al₆₄Ge₃₆ oxide", "family": "silicate glasses and oxynitrides", "design": {"base": "Al", "second": "Ge", "second_percent": 36, "third": null, "third_percent": 0, "fourth": null, "fourth_percent": 0, "nitrogen": 0}, "nominal_atomic_percent": {"Al": 23.88, "Ge": 13.43, "O": 62.69}, "method": "One cell of this glass, which learned potentials quenched from the melt and DFT then relaxed. One cell's values scatter about the glass's. Springs kept the hot anions from pairing. So fast a quench leaves more disorder than a real glass has, and the composition may really crystallise or unmix. VASP then calculated the cells in r²SCAN+rVV10 at one k-point, without spin. A cell counts as relaxed if no force is over 0.15 eV/Å. A learned potential proposes how the ions follow a strain or a field, and directions in which it slides are pinned. That can leave one cell's modulus a fifth too high. The moduli are Voigt's averages, an upper bound. Neighbours are counted within 1.32 times the cation's usual distance to its three nearest anions, and their means are over the cations. The mean bond length averages each kind of bond's median. The formation energy is from the elements' crystals and molecules, whose runs had their own cutoff and k-meshes, with no correction. The electrons' responses are plain r²SCAN's. The spectrum is of independent electrons on a finer mesh, with the empty bands raised by HSE06's shift. Tauc's line is fitted where α is 30,000 to 200,000 per cm, and no gap is given where it ends well below the cells' lowest transitions. The index is at 633 nm, from ε∞ in a finite field, with that spectrum's dispersion.", "check_against_measurements": {"summary": "Against measurements on dense films and bulk glasses of oxides and oxynitrides, this method's mean error, and its root-mean-square error in a change, were: density 1% low and 5% (45 cases); Young's modulus 18% low and 21% (29 cases); index 1% high and 3% (34 cases); dielectric constant κ 3% low and 37% (76 cases); Tauc gap 13% low and 23% (31 cases, and 1 with no value). Over amorphous materials of all sorts, they were 1% high and 2% for 50 bond lengths, and 1% high and 13% for 53 coordination numbers. No formation energy or thermal conductivity was compared.", "properties": {"density": {"bar": "met", "least_change_taken_as_resolved": "12%"}, "Young's modulus": {"bar": "missed, with an error in a change of 21% (23% among films), against a bar of 11% and 64% for predicting no change", "least_change_taken_as_resolved": "26%"}, "refractive index": {"bar": "missed, with an error in a change of 4.1% among films, against a bar of 3.5% and 19% for predicting no change", "least_change_taken_as_resolved": "7%"}, "dielectric constant κ": {"bar": "missed, with an error in a change of 37% (45% among films), against a bar of 15% and 90% for predicting no change", "least_change_taken_as_resolved": "45%"}, "Tauc gap": {"bar": "missed, with an error in a change of 23%, against a bar of 9% and 39% for predicting no change", "least_change_taken_as_resolved": "26%"}, "mean bond length": {"bar": "missed, with an error in a change of 2.7% among films, against a bar of 2% and 22% for predicting no change", "least_change_taken_as_resolved": "4%"}, "mean coordination number": {"bar": "missed, with an error in a change of 13% (15% among films), against a bar of 10% and 69% for predicting no change", "least_change_taken_as_resolved": "17%"}}}, "atoms_in_the_cell": {"Al": 24, "Ge": 13, "O": 62}, "density_g_per_cm3": 3.824, "youngs_modulus_gpa": 128.082, "mean_coordination": 4.73, "mean_bond_length_angstrom": 1.822, "formation_energy_ev_per_atom": -2.615, "static_dielectric_constant": 8.989, "refractive_index": 1.732, "tauc_gap_ev": 4.652, "bulk_modulus_gpa": 99.364, "shear_modulus_gpa": 49.831, "electronic_dielectric_constant": 2.943, "hse06_gap_between_levels_at_gamma_ev": 4.413, "failures": [], "structure_from_the_learned_potential": {"cubic_cell_side_angstrom": 10.407, "positions_angstrom": {"Al": [[5.304, 3.893, 6.031], [9.966, 3.029, 5.658], [0.826, 6.733, 8.917], [4.817, 2.096, 3.101], [1.981, 9.401, 2.305], [9.43, 8.273, 6.719], [6.736, 4.432, 3.644], [2.276, 4.604, 4.82], [8.473, 4.94, 9.405], [6.4, 4.463, 0.82], [2.662, 6.368, 2.596], [5.815, 6.416, 8.167], [9.921, 0.672, 1.479], [5.984, 10.205, 4.227], [1.389, 7.736, 4.895], [3.907, 2.881, 0.529], [4.453, 7.815, 5.199], [1.687, 3.299, 2.045], [2.359, 2.672, 6.674], [10.011, 0.758, 7.517], [8.621, 2.154, 9.617], [3.451, 7.708, 10.25], [7.643, 9.518, 9.016], [3.765, 4.833, 8.781]], "Ge": [[6.67, 1.38, 1.106], [3.19, 10.382, 5.273], [0.951, 9.912, 9.692], [8.146, 5.601, 6.337], [10.383, 0.002, 4.408], [3.739, 0.068, 10.206], [9.214, 3.172, 2.554], [7.006, 1.198, 6.829], [5.319, 7.184, 2.596], [1.23, 3.503, 9.069], [5.284, 9.032, 7.642], [10.334, 6.007, 1.268], [7.858, 7.459, 0.841]], "O": [[4.248, 6.573, 9.172], [8.475, 1.757, 7.783], [9.338, 4.385, 6.559], [1.826, 5.263, 8.825], [5.952, 2.51, 6.836], [0.709, 2.395, 7.664], [8.471, 1.863, 1.474], [1.738, 8.119, 9.679], [5.125, 7.416, 6.768], [7.455, 3.522, 9.969], [4.045, 6.613, 3.929], [7.393, 0.705, 10.079], [4.828, 1.36, 0.033], [5.904, 5.516, 2.45], [5.787, 2.874, 1.601], [4.84, 9.738, 6.033], [5.602, 8.466, 3.951], [6.429, 8.139, 1.562], [7.229, 0.425, 5.284], [2.393, 4.642, 3.053], [2.069, 3.286, 0.281], [3.394, 9.406, 1.173], [0.373, 2.072, 2.321], [8.895, 3.117, 4.252], [0.048, 7.175, 7.499], [0.735, 9.909, 7.982], [9.844, 6.101, 9.951], [5.043, 4.919, 7.525], [7.54, 5.669, 8.018], [8.306, 7.236, 5.842], [2.629, 0.981, 6.475], [1.61, 6.111, 5.24], [0.035, 8.85, 5.289], [3.326, 2.385, 2.169], [0.028, 4.38, 1.959], [6.3, 0.05, 8.014], [1.748, 7.872, 3.137], [4.33, 0.651, 4.105], [8.58, 8.673, 10.261], [9.396, 10.306, 3.031], [9.962, 0.86, 10.003], [8.721, 9.654, 7.571], [6.117, 0.655, 2.598], [7.831, 4.249, 2.253], [3.535, 3.779, 5.741], [3.93, 7.01, 1.459], [4.147, 9.156, 9.1], [2.955, 3.222, 8.312], [5.562, 3.243, 4.192], [9.1, 6.973, 2.031], [2.839, 8.618, 5.432], [7.279, 5.933, 0.098], [1.734, 0.028, 3.839], [2.242, 0.744, 9.767], [1.236, 3.263, 5.282], [9.842, 3.595, 9.529], [6.758, 5.036, 5.332], [1.597, 6.301, 1.14], [0.728, 9.775, 1.127], [6.502, 8.112, 8.65], [10.043, 1.126, 5.715], [4.683, 4.308, 10.31]]}}, "structure_relaxed_by_dft": {"cubic_cell_side_angstrom": 10.391, "positions_angstrom": {"Al": [[5.296, 3.893, 6.026], [9.959, 3.019, 5.67], [0.818, 6.723, 8.899], [4.807, 2.081, 3.101], [1.977, 9.393, 2.301], [9.406, 8.263, 6.697], [6.715, 4.418, 3.641], [2.267, 4.594, 4.801], [8.458, 4.928, 9.397], [6.385, 4.466, 0.83], [2.669, 6.36, 2.593], [5.813, 6.403, 8.167], [9.904, 0.667, 1.467], [5.973, 10.19, 4.218], [1.369, 7.72, 4.874], [3.905, 2.879, 0.536], [4.444, 7.808, 5.2], [1.687, 3.286, 2.048], [2.36, 2.677, 6.664], [10.0, 0.76, 7.504], [8.607, 2.152, 9.605], [3.436, 7.685, 10.236], [7.636, 9.504, 9.001], [3.766, 4.825, 8.773]], "Ge": [[6.662, 1.388, 1.101], [3.171, 10.361, 5.268], [0.947, 9.895, 9.663], [8.141, 5.598, 6.326], [10.347, 0.004, 4.388], [3.736, 0.071, 10.192], [9.203, 3.163, 2.561], [6.996, 1.205, 6.816], [5.32, 7.183, 2.598], [1.229, 3.499, 9.058], [5.278, 9.01, 7.636], [10.335, 6.0, 1.276], [7.864, 7.456, 0.841]], "O": [[4.24, 6.559, 9.162], [8.465, 1.762, 7.77], [9.338, 4.384, 6.562], [1.821, 5.258, 8.806], [5.923, 2.503, 6.839], [0.7, 2.404, 7.635], [8.46, 1.865, 1.459], [1.733, 8.107, 9.653], [5.122, 7.394, 6.763], [7.435, 3.513, 9.961], [4.033, 6.607, 3.927], [7.386, 0.69, 10.062], [4.83, 1.367, 0.026], [5.898, 5.509, 2.451], [5.771, 2.877, 1.61], [4.827, 9.707, 6.017], [5.6, 8.454, 3.949], [6.431, 8.137, 1.556], [7.223, 0.431, 5.267], [2.409, 4.63, 3.037], [2.067, 3.284, 0.288], [3.392, 9.408, 1.186], [0.376, 2.057, 2.32], [8.887, 3.106, 4.263], [0.029, 7.159, 7.484], [0.75, 9.899, 7.947], [9.83, 6.091, 9.942], [5.046, 4.908, 7.522], [7.536, 5.668, 8.009], [8.276, 7.236, 5.815], [2.642, 0.988, 6.479], [1.537, 6.082, 5.181], [0.02, 8.833, 5.269], [3.316, 2.365, 2.166], [0.039, 4.372, 1.968], [6.294, 0.048, 7.997], [1.748, 7.864, 3.124], [4.315, 0.638, 4.089], [8.593, 8.672, 10.242], [9.358, 10.279, 3.007], [9.951, 0.864, 9.974], [8.714, 9.645, 7.558], [6.105, 0.652, 2.594], [7.82, 4.24, 2.26], [3.525, 3.801, 5.743], [3.935, 7.01, 1.457], [4.139, 9.136, 9.093], [2.957, 3.217, 8.303], [5.541, 3.229, 4.197], [9.101, 6.971, 2.045], [2.817, 8.591, 5.428], [7.276, 5.923, 0.104], [1.723, 0.031, 3.834], [2.238, 0.751, 9.744], [1.24, 3.24, 5.255], [9.823, 3.591, 9.521], [6.75, 5.013, 5.332], [1.617, 6.293, 1.126], [0.729, 9.764, 1.122], [6.5, 8.094, 8.657], [10.031, 1.123, 5.707], [4.676, 4.307, 10.305]]}}, "run_times": ["melt and quench on the learned potential PET-MAD-S 1.6 (with VASP's single points, to correct its pressure), 6 runs (99 to 102 atoms): 6,655 to 15,200 s each on 4 vCPUs (AMD EPYC).", "r²SCAN+rVV10 relaxation in VASP, 6 runs (99 to 102 atoms): 377 to 640 s each on 16 vCPUs (AMD EPYC, Intel Xeon).", "r²SCAN response to a field in VASP, 4 runs (99 to 102 atoms): 1,113 to 1,725 s each on 16 vCPUs (AMD EPYC).", "r²SCAN+rVV10 force constants in VASP, 4 runs (99 to 102 atoms): 750 to 1,468 s each on 16 vCPUs (AMD EPYC, Intel Xeon).", "r²SCAN+rVV10 elastic constants in VASP, 6 runs (99 to 102 atoms): 1,021 to 1,932 s each on 16 vCPUs (AMD EPYC, Intel Xeon).", "HSE06 levels in VASP, 4 runs (99 to 102 atoms): 197 to 277 s each on 16 vCPUs (AMD EPYC, Intel Xeon).", "r²SCAN optical spectrum in VASP, 4 runs (99 to 102 atoms): 464 to 997 s each on 16 vCPUs (AMD EPYC, Intel Xeon)."]}